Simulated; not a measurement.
{"formula": "Tl3La2UTe6", "space_group": "C2/m", "property": "effective masses", "method": {"name": "r²SCAN+rVV10 without spin–orbit coupling or phonons, as the bare bands' conductivity masses, averaged over each edge's carriers at 300 K", "program": "The DFT code and BoltzTraP2 26.3.1", "known_error": "We have no test on magnets or on bands as narrow as its holes', whose masses depend strongly on the functional, and whose real carriers often hop as small polarons."}, "notes": ["A carrier's mass is the harmonic mean over directions.", "The distance to the next band is the least at one k-point, among the states within 0.1 eV of the edge.", "The masses are averaged over magnetic domains.", "The moments are held in their order, which a real crystal may have lost at 300 K. Another order, even of nearly the same energy, can halve or double a heavy mass.", "In reality an actinide's 5f bands are much changed by spin–orbit coupling and by correlation, which are left out, so the figures for any edge that is made of them are only a rough guide.", "The remaining notes are on the crystal's structure and ground state.", "A partly filled 5f shell has several states in r²SCAN, and a calculation can end in one that is up to 0.1 eV per atom above the lowest, with another gap and another ranking of the magnetic orders.", "The ground state's moments on uranium are the spins alone, without the orbital moments that spin–orbit coupling brings. The real moments on uranium, and their order, may be quite different, or they may vanish.", "With moments on an open 5f shell, the gap in r²SCAN+rVV10 was typically one to two thirds of HSE06's in our tests, both without spin–orbit coupling, which may narrow them.", "With spin–orbit coupling a gap in r²SCAN+rVV10 is usually too narrow, so it needn't be nearer the real one than the gap without.", "r²SCAN+rVV10 can choose the wrong magnetic order, or give one to a crystal that really has none."], "caution": "The crystal's structure or ground state is in some doubt; see the notes after the results.", "structure": {"cell": {"a": 7.96, "b": 13.787, "c": 8.483, "beta": 108.22}, "sites": [["Tl", "2a", 0, 0, 0], ["Tl", "4g", 0, 0.3323, 0], ["La", "4h", 0, 0.1665, 0.5], ["U", "2d", 0, 0.5, 0.5], ["Te", "4i", 0.247, 0, 0.7253], ["Te", "8j", 0.2387, 0.3358, 0.7237]], "relaxed_in": "r²SCAN+rVV10", "starting_structure": "a calculated one from the Alexandria database"}, "values": {"electron_mass_mₑ": 0.81, "electron_masses_by_direction_mₑ": {"along a": 0.58, "along b": 0.65, "normal to the ab plane": 2.3}, "electron_density_of_states_mass_mₑ": 2.3, "effective_density_of_conduction_states_at_300_K_per_cm3": 8.5e+19, "distance_to_the_next_conduction_band_of_its_spin_eV": 0.03, "hole_mass_mₑ": 18, "hole_masses_by_direction_mₑ": {"at 4° from a": 13, "along b": 16, "at 4° from the normal to the ab plane": 35}, "hole_density_of_states_mass_mₑ": 11, "effective_density_of_valence_states_at_300_K_per_cm3": 8.7e+20, "distance_to_the_next_valence_band_of_its_spin_eV": 0.0}, "ground_state": {"method": "r²SCAN+rVV10", "program": "dft", "energy_above_hull_meV_per_atom": 1, "magnetic_order": "antiferromagnetic"}, "notes_on_the_results": {"notes": ["The magnetic cell is twice as large as the crystal's primitive cell. That folds the bands, so the next band can be the same one, brought from another wavevector.", "The remaining notes are on the crystal's structure and ground state.", "The ground state's band edges weren't searched for again with spin–orbit coupling, so its gap with that may be too wide."]}, "run_times": {"this_property": ["r²SCAN+rVV10 single point with band energies, 6 runs (24 atoms, 48 k-points, spin-polarised): from 4.6 min (bands at 34 k-points) to 20 min (bands at 272 k-points) on 16 vCPUs (Intel Xeon), summing to 63 min.", "BoltzTraP2, band interpolation and Boltzmann transport (24 atoms, 20 bands, 602 irreducible k-points): 24 s on 4 vCPUs (AMD EPYC).", "Together these used 17 vCPU-hours."]}}